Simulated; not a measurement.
{"material": "Ru(0001) on Sc₂Si₂O₇(111) (thortveitite structure)", "family": "metal films on oxides and halides", "design": {"metal": "Ru(0001)", "substrate": "Sc2Si2O7(111)"}, "interface": "Ru(0001) on Sc₂Si₂O₇(111) (thortveitite structure)", "metal_structure": "hcp", "model": "A clean film on a clean face, at 0 K. It is strained to a common cell with at least six of its atoms to a layer, and never to a smaller one or a multiple of that, even where the two lattices match, so it usually meets the face at many different sites. The work of adhesion is the work to part them, or twice the metal's surface energy if that is less. The contact angle follows from it by the Young–Dupré equation.", "method": "r²SCAN+rVV10 with PAW at 450 eV, in the DFT code. The learned potential PET-MAD searched for the face's reconstruction and the film's placing, and DFT relaxed the lowest that it found, with the ceramic's lower half held and the film's outer layers rigid. There is no dipole correction. Each material's crystal and surface energy, and an insulator's band edges, were calculated once beforehand, and aren't among this design's timed runs.", "check_against_measurements": {"summary": "The work of adhesion was compared with published wetting, mostly read at second hand (Harding 1970, Ogino 1973, Li 1992, Gladkikh 2015, and others). Nearly all is of liquid drops, whose works were divided by 0.78, the median ratio of the liquids' measured tensions to the calculated surface energies. On 46 pairs, changes were 0.73 J/m² off, against 0.84 for predicting none, but changes of substrate alone were no better than predicting none, and Fe, Co and Ni on silica came out about 1 J/m² too low. So the least change is supported only for a change of metal. A single contact angle, fitted to all pairs, does better, at 0.60. Pairs that reacted in the laboratory were left out, though some are allowed here, such as Ti on MgO. The angle was not scored, and the height and the barrier are unchecked. Three pairs that were found later, on Y₂O₃ and BaTiO₃, were missed by 0.4 to 0.6 J/m², and leave those figures nearly as they are. Only 16 of the listed crystals were compared, so the rest are unchecked, as are films of Sb, Bi and compounds.", "properties": {"work of adhesion": {"bar": "missed, with an error in a change of 0.73 J/m² where at most 0.45 was allowed, and 73% of signs right where 80% were needed", "least_change_taken_as_resolved": "0.8 J/m²"}}, "failed": {"a work of adhesion's change between two substrates": "an error in a change of 0.68 J/m², against a bar of 0.45 and 0.60 for predicting no change"}}, "work_of_adhesion_J_per_m2": 1.03, "work_to_part_J_per_m2": 1.03, "work_to_part_before_sides_relax_J_per_m2": 1.57, "work_to_part_by_PET_MAD_J_per_m2": 0.53, "given_back_as_sides_relax_J_per_m2": {"film": 0.06, "ceramic": 0.48}, "contact_angle_degrees": 133, "metal_surface_energy_J_per_m2": 3.24, "ceramic_surface_energy_mean_of_both_faces_J_per_m2": 1.45, "first_layer_above_highest_ceramic_atom_angstrom": 2.05, "first_layer_to_nearest_ceramic_atom": {"Ru–O": {"least_angstrom": 2.1, "mean_angstrom": 2.8, "film_atoms": 19, "film_atoms_near_the_least": 6, "near_means_within_angstrom": 0.35}, "Ru–Sc": {"least_angstrom": 2.72, "mean_angstrom": 3.56, "film_atoms": 19, "film_atoms_near_the_least": 4, "near_means_within_angstrom": 0.35}, "Ru–Si": {"least_angstrom": 2.51, "mean_angstrom": 3.57, "film_atoms": 19, "film_atoms_near_the_least": 1, "near_means_within_angstrom": 0.35}}, "in_the_top_angstrom_of_a_cell_of_the_bare_face": "4 O, 1 Sc and 1 Si", "area_angstrom2": 120.5, "film_principal_strains": [0.0342, -0.0253], "angle_as_laid_between_film_shortest_in_plane_bond_and_face_shortest_repeat_degrees": 26.2, "k_mesh": [3, 2, 1], "electron_barrier_with_HSE06_edges_eV": 2.5, "ceramic_HSE06_gap_on_its_mesh_eV": 6.42, "barrier_range_over_the_middle_atoms_eV": 0.54, "barrier_definition": "The bulk's HSE06 conduction edge, lined up on the electrostatic potential at the slab's middle atoms, less the slab's r²SCAN+rVV10 Fermi level. The range is the span of those atoms' line-ups. That span is between single sites of a thin, relaxed slab, and isn't the mean's error. In 173 test designs the innermost atoms alone moved the mean by at most about 0.25 eV.", "bulk_HSE06_and_r2SCAN_edges_seconds_on_16_CPUs": 15, "crystals": ["Sc₂Si₂O₇ is indexed in C2/m, with a = 6.503 Å, b = 8.477 Å, c = 4.677 Å, β = 102.8°, as DFT relaxed it. It started from the Crystallography Open Database's entry 1528085, which PET-MAD relaxed first."], "structure_relaxed_by_PET_MAD": {"cell_angstrom": [[-6.097, 7.52, 0.0], [-9.928, -7.52, 0.0], [0.0, 0.0, 27.763]], "elements": ["O", "O", "O", "O", "O", "O", "Sc", "Sc", "Sc", "Si", "Si", "Si", "O", "O", "O", "O", "O", "O", "O", "O", "O", "Si", "Si", "Si", "Sc", "Sc", "Sc", "O", "O", "O", "O", "O", "O", "O", "O", "O", "O", "O", "O", "Sc", "Sc", "Sc", "Si", "Si", "Si", "O", "O", "O", "O", "O", "O", "O", "O", "O", "Si", "Si", "Si", "Sc", "Sc", "Sc", "O", "O", "O", "O", "O", "O", "O", "O", "O", "O", "O", "O", "Sc", "Sc", "Sc", "Si", "Si", "Si", "O", "O", "O", "O", "O", "O", "O", "O", "O", "Si", "Si", "Si", "Sc", "Sc", "Sc", "O", "O", "O", "O", "O", "O", "Ru", "Ru", "Ru", "Ru", "Ru", "Ru", "Ru", "Ru", "Ru", "Ru", "Ru", "Ru", "Ru", "Ru", "Ru", "Ru", "Ru", "Ru", "Ru", "Ru", "Ru", "Ru", "Ru", "Ru", "Ru", "Ru", "Ru", "Ru", "Ru", "Ru", "Ru", "Ru", "Ru", "Ru", "Ru", "Ru", "Ru", "Ru", "Ru", "Ru", "Ru", "Ru", "Ru", "Ru", "Ru", "Ru", "Ru", "Ru", "Ru", "Ru", "Ru", "Ru", "Ru", "Ru", "Ru", "Ru", "Ru", "Ru", "Ru", "Ru", "Ru", "Ru", "Ru", "Ru", "Ru", "Ru", "Ru", "Ru", "Ru", "Ru", "Ru", "Ru", "Ru", "Ru", "Ru", "Ru"], "positions_angstrom": [[-3.513, -0.496, 5.5], [-14.197, -0.496, 5.5], [-8.855, -0.496, 5.5], [-10.452, 3.63, 5.749], [-5.11, 3.63, 5.749], [-9.697, -3.891, 5.749], [-9.013, 4.913, 6.073], [-13.599, -2.607, 6.073], [-8.257, -2.607, 6.073], [-7.715, 0.264, 6.412], [-2.373, 0.264, 6.412], [-13.056, 0.264, 6.412], [-1.47, -1.066, 6.745], [-12.153, -1.066, 6.745], [-6.812, -1.066, 6.745], [-6.438, 1.321, 6.229], [-1.096, 1.321, 6.229], [-11.78, 1.321, 6.229], [-7.658, 3.629, 6.473], [-12.245, -3.892, 6.473], [-6.903, -3.892, 6.473], [-6.226, 2.968, 6.692], [-10.813, -4.553, 6.692], [-11.568, 2.968, 6.692], [-4.993, -0.371, 7.118], [-15.677, -0.371, 7.118], [-10.335, -0.371, 7.118], [-8.723, 0.955, 7.489], [-3.381, 0.955, 7.489], [-14.065, 0.955, 7.489], [-3.895, -1.973, 7.778], [-4.65, 5.547, 7.778], [-9.237, -1.973, 7.778], [-11.082, 2.961, 8.274], [-5.74, 2.961, 8.274], [-10.326, -4.559, 8.274], [-5.489, 0.275, 9.023], [-10.076, -7.245, 9.023], [-10.831, 0.275, 9.023], [-9.435, 1.953, 9.075], [-4.093, 1.953, 9.075], [-8.679, -5.568, 9.075], [-3.273, -2.258, 9.255], [-13.957, -2.258, 9.255], [-8.615, -2.258, 9.255], [-8.478, 3.898, 9.331], [-13.065, -3.622, 9.331], [-7.723, -3.622, 9.331], [-2.327, -1.025, 9.672], [-13.011, -1.025, 9.672], [-7.669, -1.025, 9.672], [-7.594, 1.549, 10.025], [-2.26, 1.539, 10.061], [-12.921, 1.53, 10.122], [-6.712, 0.194, 10.071], [-1.364, 0.189, 10.082], [-12.023, 0.167, 10.117], [-6.686, 3.421, 10.106], [-11.268, -4.095, 10.124], [-5.959, -4.081, 10.244], [-4.566, -2.428, 10.269], [-5.302, 5.11, 10.266], [-9.878, -2.408, 10.281], [-10.377, 2.444, 11.059], [-5.03, 2.427, 11.034], [-9.641, -5.17, 11.018], [-0.761, -0.148, 11.564], [-11.386, -0.174, 11.597], [-6.108, -0.106, 11.547], [-7.352, 4.437, 11.762], [-11.948, -3.074, 11.774], [-6.572, -3.141, 12.14], [-5.038, -1.716, 12.152], [-5.74, 5.789, 12.116], [-10.212, -1.824, 12.195], [-9.808, 2.431, 12.596], [-4.502, 2.449, 12.58], [-9.172, -5.129, 12.598], [-8.36, 1.8, 12.694], [-3.041, 1.871, 12.784], [-7.724, -5.745, 12.878], [-9.624, 4.054, 13.111], [-4.368, 4.093, 13.023], [-9.063, -3.509, 12.965], [-3.14, -1.1, 12.534], [-13.821, -1.061, 12.557], [-8.426, -1.174, 12.886], [-8.361, 5.078, 12.845], [-12.966, -2.431, 12.845], [-7.569, -2.552, 13.393], [-7.101, 0.48, 13.314], [-1.873, 0.44, 13.3], [-12.462, 0.502, 13.299], [-5.512, 1.763, 13.648], [-10.223, -5.869, 13.626], [-10.822, 1.773, 13.684], [-7.166, 5.777, 13.761], [-11.82, -1.792, 13.842], [-6.11, -1.412, 13.858], [-7.079, 5.821, 15.866], [-3.13, -0.112, 15.92], [-3.403, -2.931, 15.909], [-5.235, 1.507, 15.813], [-5.536, -1.305, 15.858], [-5.794, -4.075, 15.928], [-7.371, 3.063, 15.927], [-7.688, 0.28, 16.002], [-7.923, -2.584, 15.867], [-8.141, -5.284, 15.923], [-9.8, 1.813, 15.861], [-9.99, -0.92, 15.959], [-10.305, -3.673, 15.945], [-10.535, -6.35, 15.814], [-12.179, 0.636, 16.032], [-12.402, -2.065, 15.895], [-2.809, 2.631, 15.905], [-14.56, -0.527, 15.93], [-4.914, 4.241, 15.896], [-1.535, -0.225, 17.925], [-3.693, 1.334, 17.95], [-3.962, -1.448, 17.965], [-5.796, 2.91, 17.955], [-6.059, 0.155, 17.956], [-6.365, -2.622, 17.955], [-7.934, 4.512, 17.958], [-8.224, 1.756, 17.974], [-8.488, -1.079, 18.02], [-8.777, -3.824, 17.998], [-10.335, 3.294, 17.977], [-10.589, 0.544, 18.021], [-10.904, -2.236, 17.988], [-11.198, -5.017, 17.962], [-6.649, -5.369, 18.01], [-13.049, -0.683, 17.996], [-13.316, -3.407, 17.953], [-9.067, -6.592, 17.97], [-5.535, 5.677, 17.954], [-7.052, 5.813, 20.135], [-3.082, -0.124, 20.135], [-3.366, -2.894, 20.135], [-5.209, 1.459, 20.135], [-5.493, -1.311, 20.135], [-5.777, -4.082, 20.135], [-7.336, 3.043, 20.135], [-7.62, 0.272, 20.135], [-7.904, -2.499, 20.135], [-8.188, -5.269, 20.135], [-9.748, 1.855, 20.135], [-10.032, -0.915, 20.135], [-10.316, -3.686, 20.135], [-10.6, -6.456, 20.135], [-12.159, 0.668, 20.135], [-12.443, -2.103, 20.135], [-2.798, 2.647, 20.135], [-14.57, -0.52, 20.135], [-4.925, 4.23, 20.135], [-1.57, -0.256, 22.263], [-3.697, 1.327, 22.263], [-3.981, -1.443, 22.263], [-5.824, 2.911, 22.263], [-6.108, 0.14, 22.263], [-6.392, -2.63, 22.263], [-7.951, 4.494, 22.263], [-8.235, 1.723, 22.263], [-8.519, -1.047, 22.263], [-8.803, -3.818, 22.263], [-10.362, 3.306, 22.263], [-10.646, 0.536, 22.263], [-10.93, -2.235, 22.263], [-11.214, -5.005, 22.263], [-6.676, -5.401, 22.263], [-13.057, -0.652, 22.263], [-13.341, -3.422, 22.263], [-9.087, -6.588, 22.263], [-5.54, 5.681, 22.263]]}, "structure_relaxed_by_DFT": {"cell_angstrom": [[-6.097, 7.52, 0.0], [-9.928, -7.52, 0.0], [0.0, 0.0, 27.763]], "elements": ["O", "O", "O", "O", "O", "O", "Sc", "Sc", "Sc", "Si", "Si", "Si", "O", "O", "O", "O", "O", "O", "O", "O", "O", "Si", "Si", "Si", "Sc", "Sc", "Sc", "O", "O", "O", "O", "O", "O", "O", "O", "O", "O", "O", "O", "Sc", "Sc", "Sc", "Si", "Si", "Si", "O", "O", "O", "O", "O", "O", "O", "O", "O", "Si", "Si", "Si", "Sc", "Sc", "Sc", "O", "O", "O", "O", "O", "O", "O", "O", "O", "O", "O", "O", "Sc", "Sc", "Sc", "Si", "Si", "Si", "O", "O", "O", "O", "O", "O", "O", "O", "O", "Si", "Si", "Si", "Sc", "Sc", "Sc", "O", "O", "O", "O", "O", "O", "Ru", "Ru", "Ru", "Ru", "Ru", "Ru", "Ru", "Ru", "Ru", "Ru", "Ru", "Ru", "Ru", "Ru", "Ru", "Ru", "Ru", "Ru", "Ru", "Ru", "Ru", "Ru", "Ru", "Ru", "Ru", "Ru", "Ru", "Ru", "Ru", "Ru", "Ru", "Ru", "Ru", "Ru", "Ru", "Ru", "Ru", "Ru", "Ru", "Ru", "Ru", "Ru", "Ru", "Ru", "Ru", "Ru", "Ru", "Ru", "Ru", "Ru", "Ru", "Ru", "Ru", "Ru", "Ru", "Ru", "Ru", "Ru", "Ru", "Ru", "Ru", "Ru", "Ru", "Ru", "Ru", "Ru", "Ru", "Ru", "Ru", "Ru", "Ru", "Ru", "Ru", "Ru", "Ru", "Ru"], "positions_angstrom": [[-3.513, -0.496, 5.5], [-14.197, -0.496, 5.5], [-8.855, -0.496, 5.5], [-10.452, 3.63, 5.749], [-5.11, 3.63, 5.749], [-9.697, -3.891, 5.749], [-9.013, 4.913, 6.073], [-13.599, -2.607, 6.073], [-8.257, -2.607, 6.073], [-7.715, 0.264, 6.412], [-2.373, 0.264, 6.412], [-13.056, 0.264, 6.412], [-1.47, -1.066, 6.745], [-12.153, -1.066, 6.745], [-6.812, -1.066, 6.745], [-6.438, 1.321, 6.229], [-1.096, 1.321, 6.229], [-11.78, 1.321, 6.229], [-7.658, 3.629, 6.473], [-12.245, -3.892, 6.473], [-6.903, -3.892, 6.473], [-6.226, 2.968, 6.692], [-10.813, -4.553, 6.692], [-11.568, 2.968, 6.692], [-4.993, -0.371, 7.118], [-15.677, -0.371, 7.118], [-10.335, -0.371, 7.118], [-8.723, 0.955, 7.489], [-3.381, 0.955, 7.489], [-14.065, 0.955, 7.489], [-3.895, -1.973, 7.778], [-4.65, 5.547, 7.778], [-9.237, -1.973, 7.778], [-11.082, 2.961, 8.274], [-5.74, 2.961, 8.274], [-10.326, -4.559, 8.274], [-5.489, 0.275, 9.023], [-10.076, -7.245, 9.023], [-10.831, 0.275, 9.023], [-9.435, 1.953, 9.075], [-4.093, 1.953, 9.075], [-8.679, -5.568, 9.075], [-3.273, -2.258, 9.255], [-13.957, -2.258, 9.255], [-8.615, -2.258, 9.255], [-8.478, 3.898, 9.331], [-13.065, -3.622, 9.331], [-7.723, -3.622, 9.331], [-2.327, -1.025, 9.672], [-13.011, -1.025, 9.672], [-7.669, -1.025, 9.672], [-7.591, 1.553, 10.002], [-2.261, 1.539, 10.051], [-12.925, 1.533, 10.119], [-6.713, 0.196, 10.071], [-1.364, 0.189, 10.087], [-12.026, 0.171, 10.117], [-6.682, 3.429, 10.129], [-11.267, -4.092, 10.147], [-5.963, -4.063, 10.275], [-4.574, -2.422, 10.25], [-5.306, 5.118, 10.257], [-9.893, -2.412, 10.256], [-10.376, 2.452, 11.04], [-5.025, 2.44, 11.022], [-9.636, -5.174, 11.008], [-0.746, -0.133, 11.557], [-11.372, -0.159, 11.58], [-6.09, -0.09, 11.532], [-7.336, 4.454, 11.756], [-11.951, -3.07, 11.767], [-6.577, -3.132, 12.101], [-5.026, -1.7, 12.151], [-5.723, 5.813, 12.125], [-10.212, -1.806, 12.177], [-9.791, 2.458, 12.571], [-4.509, 2.472, 12.574], [-9.184, -5.108, 12.592], [-8.339, 1.839, 12.65], [-3.044, 1.903, 12.784], [-7.736, -5.708, 12.917], [-9.628, 4.089, 13.074], [-4.373, 4.119, 13.019], [-9.097, -3.486, 12.934], [-3.125, -1.074, 12.46], [-13.798, -1.041, 12.538], [-8.414, -1.162, 12.786], [-8.356, 5.11, 12.815], [-12.953, -2.413, 12.844], [-7.576, -2.528, 13.358], [-7.118, 0.481, 13.286], [-1.892, 0.454, 13.287], [-12.455, 0.533, 13.279], [-5.55, 1.797, 13.618], [-10.251, -5.836, 13.61], [-10.816, 1.817, 13.656], [-7.167, 5.81, 13.738], [-11.779, -1.774, 13.818], [-6.113, -1.391, 13.813], [-7.08, 5.816, 15.842], [-3.125, -0.115, 15.884], [-3.392, -2.933, 15.86], [-5.226, 1.487, 15.775], [-5.541, -1.312, 15.828], [-5.774, -4.073, 15.873], [-7.369, 3.024, 15.878], [-7.678, 0.287, 15.961], [-7.911, -2.599, 15.849], [-8.134, -5.317, 15.873], [-9.806, 1.791, 15.805], [-9.979, -0.928, 15.913], [-10.308, -3.69, 15.884], [-10.532, -6.368, 15.793], [-12.181, 0.608, 15.984], [-12.397, -2.067, 15.855], [-2.813, 2.589, 15.861], [-14.552, -0.549, 15.883], [-4.912, 4.23, 15.856], [-1.54, -0.241, 17.881], [-3.672, 1.318, 17.906], [-3.95, -1.451, 17.914], [-5.802, 2.911, 17.894], [-6.068, 0.14, 17.917], [-6.368, -2.636, 17.904], [-7.934, 4.488, 17.89], [-8.216, 1.738, 17.916], [-8.48, -1.079, 17.949], [-8.786, -3.843, 17.929], [-10.338, 3.297, 17.909], [-10.603, 0.522, 17.961], [-10.902, -2.255, 17.924], [-11.203, -5.014, 17.895], [-6.636, -5.392, 17.931], [-13.045, -0.682, 17.93], [-13.321, -3.435, 17.891], [-9.058, -6.609, 17.914], [-5.525, 5.665, 17.903], [-7.048, 5.799, 20.034], [-3.078, -0.138, 20.034], [-3.362, -2.908, 20.034], [-5.205, 1.445, 20.034], [-5.489, -1.325, 20.034], [-5.773, -4.096, 20.034], [-7.332, 3.029, 20.034], [-7.616, 0.258, 20.034], [-7.9, -2.513, 20.034], [-8.184, -5.283, 20.034], [-9.744, 1.841, 20.034], [-10.028, -0.929, 20.034], [-10.312, -3.7, 20.034], [-10.596, -6.47, 20.034], [-12.155, 0.654, 20.034], [-12.439, -2.117, 20.034], [-2.794, 2.633, 20.034], [-14.566, -0.534, 20.034], [-4.921, 4.216, 20.034], [-1.566, -0.27, 22.162], [-3.693, 1.313, 22.162], [-3.977, -1.457, 22.162], [-5.82, 2.897, 22.162], [-6.104, 0.126, 22.162], [-6.388, -2.644, 22.162], [-7.947, 4.48, 22.162], [-8.231, 1.709, 22.162], [-8.515, -1.061, 22.162], [-8.799, -3.832, 22.162], [-10.358, 3.292, 22.162], [-10.642, 0.522, 22.162], [-10.926, -2.249, 22.162], [-11.21, -5.019, 22.162], [-6.672, -5.415, 22.162], [-13.053, -0.666, 22.162], [-13.337, -3.436, 22.162], [-9.083, -6.602, 22.162], [-5.536, 5.667, 22.162]]}, "run_times": ["search of a film's placings with PET-MAD (175 atoms): 124 s on 16 vCPUs (Intel Xeon).", "r²SCAN+rVV10 relaxation of a slab, 5 runs (76 to 175 atoms): 73 to 647 s each on 16 vCPUs (AMD EPYC).", "r²SCAN+rVV10 levels of a slab (175 atoms): 123 s on 16 vCPUs (AMD EPYC)."]}